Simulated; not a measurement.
{"material": "amorphous Al₂O₃", "defect": "Mn in place of Al", "method": "These results are calculated by density functional theory, in the hybrid HSE06 unless a key names another functional. The film is modelled by 6 periodic cells, with no surface, which were chosen from 8 for a low energy and a wide gap. First the learned potential PET-MAD-S 1.6 quenched them from the melt at about 60 K/ps, with springs to keep hot anions from pairing. r²SCAN then aged each by keeping whichever of over 100 local disturbances lowered it, and r²SCAN+rVV10 relaxed it to zero stress. Plain r²SCAN then relaxed its atoms once more. Each site is a random Al atom of a cell. The film only relaxes about the defect, and isn't melted or annealed with it, so an impurity that was there during growth may be bonded otherwise. Our plane-wave PAW DFT code relaxed each charge at fixed volume and spin, first in r²SCAN (500 eV) from distorted starts and from the neighbouring charges' structures, and then in HSE06 (450 eV) from the best of those, at the k-point (¼, ¼, ¼), with Γ too for the band edges. Spin–orbit coupling and zero-point motion are left out. Charged cells have Kumagai and Oba's correction, and vertical levels that of Gake et al., both in our own code, with the film's dielectric constants from perturbation theory in r²SCAN, at Γ in one to three of its cells.", "known_error": "In our tests, mostly on vacancies, H and main-group guests in oxides and nitrides, a site's thermodynamic level in HSE06 moved by 0.05 eV in VASP at the same structures (root mean square), by 0.2 in a cell four times as large, and by 0.2 with 60% more starts, which moved a mean of six sites by 0.1. Most hardly moved, and a few by 1 eV or more. Those starts moved HSE06's vertical levels by 0.4 eV, and formation energies in both HSE06 and r²SCAN by 0.2, apart from two sites in Si₃N₄. Where we compared them, HSE06's gaps of such cells lay from about 1.5 eV under measured ones (SiO₂ and AlN) to about 1 over (Nb₂O₅), so whether a level near an edge is in a real film's gap isn't settled.", "check_against_measurements": "In HSE06, eleven vertical levels in amorphous oxides were 0.9 eV from measured absorption, photoemission and detrapping energies (root mean square), which misses our bar of 0.6, though an absorption also has the attraction that these leave out. The error in a change was 1.2 eV, against 2.1 for predicting none. HSE06's thermodynamic levels in two silicate glasses failed against redox potentials in melts: under 80% of pairs were in order, and changes were worse than predicting none. A melt compensates each charge and these cells don't, and the errors follow the defect's charge, by about 1 eV for each unit.", "definitions": "A level is the Fermi level at which two relaxed charges are equal in energy, whatever barrier lies between them. A vertical level keeps the atoms of its first charge, and has no attraction between electron and hole. Each method's edges are its own highest filled and lowest empty levels of the same cell with nothing added. They can be tail states, and they and the film's own traps can lie on the miscoordinated atoms that a fast quench leaves. U is the level at which a charge gains an electron less that at which it loses one. It is given only at sites where every carrier is on or beside the defect, and the spin on the Mn changes in both steps with no bond between anions made or broken, so its mean needn't be the difference of the mean levels. A carrier counts as spread if under about half of it lies in a sphere of 15 atoms' volume. So small a cell can't hold a shallow, hydrogen-like state. A state with no unpaired electron is spin-restricted. Each method has its own state of each charge, which is the lowest that it found, except that one with a spread carrier has to be 0.7 eV lower to count, and one with a carrier trapped elsewhere 0.5 eV. Charges that weren't tried can be lower, as the film itself can trap further carriers. A bond is any contact within 0.45 Å of the covalent radii's sum that no third atom bridges at over 80°. Formation energies have the Fermi level at the method's own valence edge, and exchange atoms with δ-Mn and fcc Al. They leave out what the glass itself gained, where undoing the defect shows a gain. If the Mn held all the change, its formal valence would be the charge plus 3. An atom's spin or share is that in its Voronoi cell.", "charges_tried": ["+2", "+1", "0", "−1"], "site": "6 of 6", "place_angstrom": [7.06, 4.31, 7.69], "bonds_of_the_Al_that_was_there_in_r2scan": "O at 1.82, O at 1.83, O at 1.84, O at 1.86, O at 1.88 Å", "the_host_cells_atoms_by_number_of_bonds_in_r2scan": {"Al": {"4": 23, "5": 18, "6": 3}, "O": {"2": 2, "3": 60, "4": 4}}, "structure_before_relaxing_made_from_the_r2scan_host": {"lattice_angstrom": [[10.379, -0.126, -0.168], [-0.122, 10.994, 0.298], [-0.164, 0.294, 10.325]], "positions_angstrom": {"Al1": [9.37, 5.5, 9.98], "Al2": [4.65, 4.14, 8.92], "Al3": [6.24, 9.67, 0.53], "Al4": [5.31, 1.0, 8.33], "Al5": [2.15, 4.43, 6.67], "Al6": [9.16, 10.41, 7.39], "Al7": [10.15, 7.38, 1.06], "Al8": [6.72, 7.25, 6.27], "Al9": [5.57, 5.66, 3.26], "Al10": [0.75, 8.6, 6.04], "Al11": [1.83, 10.7, 7.97], "Al12": [3.55, 9.36, 9.43], "Al13": [1.16, 7.33, 8.89], "Al14": [2.05, 1.73, 5.33], "Al15": [7.47, 1.43, 6.8], "Al16": [10.28, 11.08, 3.56], "Al17": [8.65, 8.2, 3.78], "Al18": [3.04, 5.98, 4.01], "Al19": [3.95, 3.55, 1.84], "Al20": [4.0, 6.62, 7.93], "Al21": [2.92, 0.42, 2.65], "Al22": [7.67, 2.97, 0.29], "Al23": [0.22, 1.63, 0.87], "Al24": [8.01, 4.48, 5.14], "Al25": [8.55, 0.62, 9.44], "Al26": [1.61, 8.7, 3.57], "Al27": [1.1, 4.72, 2.21], "Al28": [7.91, 8.29, 9.04], "Al29": [9.87, 2.8, 3.22], "Al30": [7.86, 5.78, 2.03], "Al31": [0.35, 6.05, 4.68], "Al32": [4.38, 8.55, 2.34], "Al33": [7.7, 0.39, 2.15], "Al34": [0.78, 10.07, 10.88], "Al35": [10.03, 5.36, 7.37], "Al36": [4.69, 3.72, 5.64], "Al37": [6.99, 10.04, 4.84], "Al38": [2.98, 2.4, 10.17], "Al39": [3.97, 9.02, 6.15], "Al40": [5.11, 0.81, 4.88], "Al41": [5.52, 6.89, 0.17], "Al42": [6.58, 2.65, 3.2], "Al43": [0.52, 2.28, 8.1], "O44": [4.55, 5.19, 4.71], "O45": [7.18, 8.22, 4.81], "O46": [6.41, 8.48, 9.95], "O47": [0.77, 9.97, 4.61], "O48": [6.97, 5.53, 6.29], "O49": [1.69, 1.3, 7.05], "O50": [0.57, 3.09, 1.83], "O51": [8.92, 2.34, 10.09], "O52": [8.6, 4.95, 8.4], "O53": [5.81, 9.51, 2.21], "O54": [10.44, 4.52, 3.46], "O55": [5.61, 1.06, 6.58], "O56": [8.2, 3.13, 3.87], "O57": [7.76, 3.13, 6.46], "O58": [5.17, 9.98, 5.28], "O59": [2.89, 7.78, 8.69], "O60": [2.81, 4.63, 2.67], "O61": [3.76, 3.77, 0.11], "O62": [8.71, 7.18, 10.12], "O63": [7.9, 10.87, 6.22], "O64": [0.64, 3.85, 7.33], "O65": [8.39, 4.48, 0.94], "O66": [7.63, 10.67, 0.83], "O67": [3.2, 5.08, 7.87], "O68": [5.5, 3.97, 2.48], "O69": [1.29, 2.3, 9.73], "O70": [0.74, 8.18, -0.24], "O71": [4.92, 7.58, 6.72], "O72": [1.93, 5.6, 5.42], "O73": [5.42, 2.56, 4.56], "O74": [4.33, 7.06, 3.25], "O75": [9.32, 1.2, 2.35], "O76": [6.41, 3.8, 9.38], "O77": [3.05, 9.62, 2.83], "O78": [6.94, 1.99, 1.59], "O79": [3.31, 0.85, 4.36], "O80": [7.06, 1.18, 8.53], "O81": [4.19, 8.06, 0.6], "O82": [9.46, 1.14, 7.66], "O83": [2.98, 3.16, 5.77], "O84": [8.5, 10.0, 3.59], "O85": [2.47, 8.45, 5.41], "O86": [6.21, 6.28, 1.62], "O87": [0.34, 5.85, 1.19], "O88": [2.14, 10.47, 9.74], "O89": [10.05, 7.63, 4.68], "O90": [1.61, 6.89, 3.4], "O91": [10.93, 8.78, 1.91], "O92": [3.58, 1.74, 1.61], "O93": [5.32, 3.91, 7.24], "O94": [10.02, 11.2, 10.48], "O95": [4.12, 2.17, 8.88], "O96": [3.39, 10.0, 7.56], "O97": [0.5, 5.73, 9.14], "O98": [4.87, 10.58, 9.69], "O99": [1.16, 11.48, 2.37], "O100": [6.63, 0.63, 3.67], "O101": [5.1, 6.08, 9.18], "O102": [7.79, 7.94, 7.4], "O103": [0.53, 7.24, 7.24], "O104": [0.4, 9.88, 7.29], "O105": [7.31, 5.49, 3.72], "O106": [0.53, 1.77, 4.43], "O107": [8.49, 9.93, 8.92], "O108": [8.81, 7.24, 2.33], "O109": [9.52, 5.26, 5.68], "Mn110": [7.06, 4.31, 7.69]}}, "gap_in_hse06_ev": 5.28, "gap_in_r2scan_ev": 4.16, "levels": [{"charges": "+2/+1", "above_valence_edge_in_hse06_ev": -0.37, "below_conduction_edge_in_hse06_ev": 5.65, "above_valence_edge_in_r2scan_ev": -0.81, "notes_on_hse06": ["Here it lies below the valence edge, so charge +2 is at best metastable.", "Here a carrier lies mainly on the film's atoms beyond the defect's first neighbours at charge +2, in a trap that the film has anyway or that the defect made."]}, {"charges": "+1/0", "above_valence_edge_in_hse06_ev": 1.37, "below_conduction_edge_in_hse06_ev": 3.91, "above_valence_edge_in_r2scan_ev": 1.07}, {"charges": "0/−1", "above_valence_edge_in_hse06_ev": 4.16, "below_conduction_edge_in_hse06_ev": 1.11, "above_valence_edge_in_r2scan_ev": 3.63}], "vertical_levels": [{"from_charge": "+1", "to_charge": "0", "above_valence_edge_in_hse06_ev": 2.84, "below_conduction_edge_in_hse06_ev": 2.43}, {"from_charge": "0", "to_charge": "+1", "above_valence_edge_in_hse06_ev": 0.07, "below_conduction_edge_in_hse06_ev": 5.21}, {"from_charge": "0", "to_charge": "−1", "above_valence_edge_in_hse06_ev": 5.8, "below_conduction_edge_in_hse06_ev": -0.52, "notes_on_hse06": ["Here it lies within the conduction band."]}, {"from_charge": "−1", "to_charge": "0", "above_valence_edge_in_hse06_ev": 2.52, "below_conduction_edge_in_hse06_ev": 2.75}], "u_by_charge_in_hse06_ev": {"0": 2.79}, "states_in_hse06": [{"charge": "+2", "unpaired_electrons": 2, "carriers": "some trapped elsewhere in the film", "formation_energy_in_r2scan_ev": 2.79, "correction_included_in_hse06_ev": 1.11, "bonds_of_the_added_Mn": "O at 1.81, O at 1.82, O at 1.84, O at 1.85, O at 1.85 Å", "atoms_with_most_spin": [{"atom": "Mn110", "spin": 2.88}, {"atom": "O102", "spin": -0.79, "from_the_added_atom_angstrom": 3.4, "bonds": "Al at 1.79, Al at 1.80 Å"}], "other_minima": [{"uncorrected_energy_over_this_in_hse06_ev": 0.03, "unpaired_electrons": 4}, {"uncorrected_energy_over_this_in_hse06_ev": 0.06, "unpaired_electrons": 4}], "unpaired_electrons_tried_in_either_method": [0, 2, 4], "starts": {"HSE06": 4, "r²SCAN": 16}, "largest_force_ev_per_angstrom": 0.023, "relaxed_positions_of_atoms_that_moved_over_0.15_angstrom": {"Al6": [9.22, 10.54, 7.32], "Al8": [6.57, 7.24, 6.19], "O102": [7.72, 7.69, 7.5], "O107": [8.44, 9.89, 8.73]}}, {"charge": "+1", "unpaired_electrons": 3, "carriers": "on or beside the defect", "lowest_of_the_charges_tried_at_fermi_levels": "below 1.37 eV", "formation_energy_in_r2scan_ev": 1.98, "correction_included_in_hse06_ev": 0.33, "bonds_of_the_added_Mn": "O at 1.81, O at 1.83, O at 1.83, O at 1.85, O at 1.87 Å", "atoms_with_most_spin": [{"atom": "Mn110", "spin": 2.88}], "unpaired_electrons_tried_in_either_method": [1, 3], "starts": {"HSE06": 1, "r²SCAN": 8}, "largest_force_ev_per_angstrom": 0.041}, {"charge": "0", "unpaired_electrons": 4, "carriers": "on or beside the defect", "lowest_of_the_charges_tried_at_fermi_levels": "above 1.37 eV and below 4.16 eV", "formation_energy_in_r2scan_ev": 3.05, "bonds_of_the_added_Mn": "O at 1.86, O at 1.86, O at 1.93, O at 1.93, O at 2.07 Å", "atoms_with_most_spin": [{"atom": "Mn110", "spin": 3.71}], "unpaired_electrons_tried_in_either_method": [0, 2, 4], "starts": {"HSE06": 1, "r²SCAN": 11}, "largest_force_ev_per_angstrom": 0.024}, {"charge": "−1", "unpaired_electrons": 5, "carriers": "on or beside the defect", "lowest_of_the_charges_tried_at_fermi_levels": "above 4.16 eV", "formation_energy_in_r2scan_ev": 6.69, "correction_included_in_hse06_ev": 0.16, "bonds_of_the_added_Mn": "O at 1.96, O at 2.04, O at 2.09, O at 2.10, O at 2.13 Å", "atoms_with_most_spin": [{"atom": "Mn110", "spin": 4.57}], "unpaired_electrons_tried_in_either_method": [1, 3, 5], "starts": {"HSE06": 1, "r²SCAN": 11}, "largest_force_ev_per_angstrom": 0.035, "relaxed_positions_of_atoms_that_moved_over_0.15_angstrom": {"O48": [6.86, 5.51, 6.09], "O52": [8.77, 4.93, 8.49], "O57": [7.79, 3.03, 6.26], "O76": [6.19, 3.71, 9.63], "O93": [5.16, 3.77, 7.27]}}]}